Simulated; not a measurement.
{"formula": "LaCeH2Cl4", "space_group": "P-6m2", "property": "relaxed structure and formation energy", "method": {"name": "r²SCAN+rVV10", "program": "dft", "known_error": "On layered crystals in our tests, it missed measured formation enthalpies by 0.08 eV per atom and volumes by 1.9% on average. Its competing phases and elements may have used any of our builds. Put on one zero, their energies agreed within 0.13 meV per atom in nine of ten, but about one magnetic run in fifty ended in another state."}, "notes": ["A learned potential took the relaxation's first steps, and DFT finished it. No distortion of lower symmetry was looked for, except any that an order of spins or orbitals brings, so the crystal may be unstable against one.", "The hull is built from a list of measured and predicted phases of these elements, in the same method. Most of those were relaxed by a learned potential and then loosely by DFT, which in a few left the potential's cell as it was.", "The formation energy leaves out zero-point energy, which matters with so much hydrogen.", "A label such as H1 counts that element's sites, in the structure's order.", "Our list of phases has no other structure of this formula, so none was compared.", "r²SCAN leaves the 4f electron of trivalent Ce at the Fermi level, which can make an insulator a metal. A partly filled 4f shell has several states in r²SCAN, and a calculation can end in one that is up to 0.1 eV per atom above the lowest.", "Its gap is called direct or indirect in the zone of the magnetic cell, which is 4 times as large as the crystal's primitive cell and folds its bands.", "r²SCAN+rVV10 can choose the wrong magnetic order, or give one to a crystal that really has none.", "The moment on Ce is the spin alone, without the orbital moment, which opposes the spin and is usually larger."], "caution": "Some of these results are doubtful; see the notes after them.", "structure": {"cell": {"a": 4.001, "c": 12.846}, "sites": [["La", "1a", 0, 0, 0], ["Ce", "1b", 0, 0, 0.5], ["H", "1c", "1/3", "2/3", 0], ["H", "1f", "2/3", "1/3", 0.5], ["Cl", "2h", "1/3", "2/3", 0.3631], ["Cl", "2i", "2/3", "1/3", 0.1393]], "relaxed_in": "r²SCAN+rVV10", "before_relaxation": {"source": "a calculated one from the Open Quantum Materials Database", "space_group": "P-6m2", "cell": {"a": 4.024, "c": 13.333}, "sites": [["La", "1a", 0, 0, 0], ["Ce", "1b", 0, 0, 0.5], ["H", "1c", "1/3", "2/3", 0], ["H", "1f", "2/3", "1/3", 0.5], ["Cl", "2h", "1/3", "2/3", 0.3661], ["Cl", "2i", "2/3", "1/3", 0.1337]]}}, "values": {"formation_energy_eV_per_atom": -2.12, "energy_above_hull_meV_per_atom": 1, "cohesive_energy_eV_per_atom": 4.43, "band_gap_eV": 0.96, "gap_is_direct": true, "least_direct_gap_eV": 0.96, "density_g_per_cm3": 3.94, "volume_Å3_per_atom": 22.26, "magnetic_order": "antiferromagnetic", "kind_of_order_is_decided_in_this_method": false, "net_moment_μB_per_formula_unit": 0.0, "dimensions_of_bonding": 2, "is_polar": false, "nearest_neighbours_Å": {"Ce–H": 2.31, "La–H": 2.31, "Ce–Cl": 2.9, "La–Cl": 2.92}, "neighbours": {"La": "3 H at 2.31 Å and 6 Cl at 2.92 Å", "Ce": "3 H at 2.31 Å and 6 Cl at 2.90 Å", "H1": "3 La at 2.31 Å", "H2": "3 Ce at 2.31 Å", "Cl1": "3 Ce at 2.90 Å", "Cl2": "3 La at 2.92 Å"}, "lowest_mixture_of_other_formulas": [{"formula": "CeHCl2", "space_group": "P6_3/mmc", "share_of_atoms": 0.5, "formation_energy_eV_per_atom": -2.076, "structure_is_from": "OQMD"}, {"formula": "LaHCl2", "space_group": "P6_3/mmc", "share_of_atoms": 0.5, "formation_energy_eV_per_atom": -2.167, "structure_is_by_analogy": true}], "energy_above_that_mixture_meV_per_atom": 1}, "notes_on_the_results": {"notes": ["Through its 3 H and 6 Cl, La shares faces with 6 La. Through its 3 H and 6 Cl, Ce shares faces with 6 Ce.", "The strongest bonds, judged by their lengths, form layers, and the shortest contact between those is Cl–Cl at 3.69 Å.", "The formation energy is relative to double hcp La, fcc Ce, H₂ molecules and Cl₂ molecules.", "The magnetic order is undecided, since the states that were compared may fill their orbitals differently.", "Beside the open 4f shell of trivalent Ce, the gap in r²SCAN+rVV10 usually opens at the 4f levels, and one of this size was typically a third of HSE06's in our tests."]}, "run_times": {"relaxation_and_ground_state": ["The learned potential PET-MAD, first guess at the structure, which DFT may not use (8 atoms): 11 s on 4 vCPUs (Intel Xeon).", "r²SCAN+rVV10 single point, 7 runs (spin-polarised): from 22 s (8 atoms, 98 k-points, light settings) to 86 s (8 atoms, 400 k-points) on 4 vCPUs, summing to 5.8 min.", "r²SCAN+rVV10 single point (32 atoms, 24 k-points, spin-polarised, light settings): 37 s on 16 vCPUs (AMD EPYC).", "r²SCAN+rVV10 relaxation, 6 runs (spin-polarised): from 28 s (8 atoms, 300 k-points, 2 steps) to 5.4 min (32 atoms, 32 k-points, 7 steps) on 16 vCPUs (AMD EPYC), summing to 17 min.", "r²SCAN+rVV10 single point (8 atoms, 98 k-points, light settings): 10 s on 4 vCPUs (AMD EPYC).", "r²SCAN+rVV10 single point with band energies, 2 runs (32 atoms, 144 k-points, spin-polarised): 4.5 min (bands at 20 k-points) and 4.9 min (bands at 64 k-points) on 16 vCPUs (AMD EPYC).", "Together these used 7.6 vCPU-hours."]}}